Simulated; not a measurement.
{"series": "CH3CNHCH*, on the clean faces of conductors", "what_changes": "the face", "about": "These values are gathered from the members' own records, and the series may have further members that aren't given here. A pair of members is compared in the methods that have both. The methods disagree on it if two put it in opposite orders, each by more than any stated margin, and it's otherwise too close to tell if one is within that margin. Signs are counted likewise. A percentage is null where the mean size is within the margin. Agreement between methods doesn't show that they're right.", "quantities": [{"quantity": "the energy of 3 CH4(g) + NH3(g) → CH3CNHCH* + 5 H2(g), in eV", "methods_and_checks": ["Plane-wave PAW DFT. rev-vdW-DF2 made the structures and vibrations, from starts that learned potentials proposed, and r²SCAN+rVV10, optB88-vdW and RPBE are single points on those structures. optB88-vdW is close kin to rev-vdW-DF2, so their agreement shows little, and RPBE has no dispersion, so it binds large fragments too weakly. A star marks what is adsorbed. Each fragment is alone in its cell on a clean face, where a film that grows is crowded and rough. Energies are electronic, with no zero-point energy unless they say so. Against 9 binding energies of H, O and small molecules on Ru, Rh and Ir, derived from measurements, the mean absolute error was 0.33 eV (29% of the mean size) in rev-vdW-DF2, 0.49 (43%) in r²SCAN+rVV10, 0.33 (29%) in optB88-vdW and 0.29 (25%) in RPBE. In rev-vdW-DF2, all of them were too strong. RPBE's error is mostly that of NH₃ and two alkanes, which it binds too weakly or not at all. In rev-vdW-DF2, 7 differences between them of over 0.2 eV (0.61 on average) were 25% off, and 100% had the right sign. So rev-vdW-DF2 missed our pass mark (0.2 eV and 25%, with differences under 50% off and 85% right in sign). Trends between faces are barely tested. No measured case had a halogen, a precursor or a large ligand, or was on Mo or a compound."], "members": [{"member": "CoSi₂(110)", "rev-vdW-DF2": 2.86, "r²SCAN+rVV10": 3.03, "optB88-vdW": 2.89, "RPBE": 4.31}, {"member": "Ir(111)", "rev-vdW-DF2": 1.95, "r²SCAN+rVV10": 2.16, "optB88-vdW": 1.99, "RPBE": 3.44}, {"member": "Rh(111)", "rev-vdW-DF2": 2.47, "r²SCAN+rVV10": 2.73, "optB88-vdW": 2.48, "RPBE": 3.94}, {"member": "Ru(0001)", "rev-vdW-DF2": 2.54, "r²SCAN+rVV10": 2.88, "optB88-vdW": 2.57, "RPBE": 4.02}, {"member": "Ru(10-15)", "note": "In DFT 1 of its 3 starts didn't stay whole, and the lowest of those became CH3CNHC* + H*, so this minimum may be a high and short-lived one, whose energy is no guide to how strongly the face binds it.", "rev-vdW-DF2": 2.15, "r²SCAN+rVV10": 2.4, "optB88-vdW": 2.2, "RPBE": 3.89}], "agreement": {"margin": 0.05, "all methods but RPBE": {"on_each_member's_sign": {"agree": 5, "disagree": 0}, "on_each_pair's_order": {"agree": 10, "disagree": 0}}, "all methods": {"on_each_member's_sign": {"agree": 5, "disagree": 0}, "on_each_pair's_order": {"agree": 9, "disagree": 0, "too_close_to_tell": 1}}, "r²SCAN+rVV10 against rev-vdW-DF2": {"on_each_member's_sign": {"agree": 5, "disagree": 0}, "on_each_pair's_order": {"agree": 10, "disagree": 0}, "mean_difference": 0.246, "mean_absolute_difference_as_percent_of_the_mean_size": 10.3, "mean_absolute_difference_in_changes_between_members_as_percent_of_their_mean_size": 17.6}, "optB88-vdW against rev-vdW-DF2": {"on_each_member's_sign": {"agree": 5, "disagree": 0}, "on_each_pair's_order": {"agree": 10, "disagree": 0}, "mean_difference": 0.032, "mean_absolute_difference_as_percent_of_the_mean_size": 1.3, "mean_absolute_difference_in_changes_between_members_as_percent_of_their_mean_size": 4.1}, "RPBE against rev-vdW-DF2": {"on_each_member's_sign": {"agree": 5, "disagree": 0}, "on_each_pair's_order": {"agree": 9, "disagree": 0, "too_close_to_tell": 1}, "mean_difference": 1.53, "mean_absolute_difference_as_percent_of_the_mean_size": 63.7, "mean_absolute_difference_in_changes_between_members_as_percent_of_their_mean_size": 27.1}}}]}